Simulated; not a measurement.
{"formula": "MgPd2In3", "space_group": "Cmcm", "property": "optical response and colour of a metal", "method": {"name": "r²SCAN", "program": "dft", "known_error": "In our tests on 21 metals, its reflectance near 633 nm missed the measured one by 4 percentage points in the median, but by 19 to 28 in copper, TiN and AuAl₂, and in an earlier test by 38 in VN."}, "notes": ["The spectrum is that of independent particles, without local fields or spin–orbit coupling. The free electrons' damping isn't calculated, but taken as 0.1 eV. The transitions between bands are smeared by 0.1 eV, and their lifetimes, which would smooth peaks and dips, are left out.", "A reflectance is a flat surface's at normal incidence, and the colour is that of its mirror reflection in daylight. They and ε are means over polarisations. The film is free-standing and has that mean ε, and the sunlight is AM1.5G. The sphere is far smaller than the wavelength, and a value for a range is a mean over photon energy.", "The lowest plasmon is taken as the first energy at which ε₁ rises through zero with an ε₂ under 2, or under 5 if that zero is sharp. The strongest peak of energy loss can lie far higher. Over 8 eV ε₁ often grazes zero, so the plasmon can be many eV wide, and another zero could have counted. Its energy hasn't been tested against measurement."], "structure": {"cell": {"a": 12.55, "b": 8.662, "c": 4.582}, "sites": [["Mg", "4c", 0, 0.143, 0.25], ["Pd", "8g", 0.1199, 0.8783, 0.25], ["In", "4c", 0, 0.606, 0.25], ["In", "8g", 0.2498, 0.6294, 0.25]], "relaxed_in": "r²SCAN", "starting_structure": "a calculated one from the Alexandria database"}, "values": {"unscreened_plasma_energy_of_free_electrons_eV": 4.37, "least_unscreened_plasma_energy_over_polarisations_eV": 2.59, "polarisation_of_plasmon_and_onset": "along c", "lowest_plasmon_eV": 11.79, "interband_onset_eV": null, "reflectance_percent": {"450 nm": 65, "550 nm": 64, "633 nm": 67, "650 nm": 68}, "permittivity_at_633_nm": {"ε1": -12, "ε2": 21}, "interband_ε2": {"0.5 eV": 51, "0.75 eV": 64, "1 eV": 52, "1.25 eV": 37, "1.5 eV": 32, "2 eV": 20, "3 eV": 8.2, "5 eV": 5.6}, "plasmonic_quality_−ε1/ε2_at_633_nm": 0.56, "colour_CIELAB": {"L*": 85, "a*": 0, "b*": 1, "C*": 1}, "sunlight_absorbed_by_an_opaque_piece_percent": 32, "daylight_through_a_10_nm_film_percent": 22, "width_of_hyperbolic_range_eV": 0.0, "absorption_of_a_small_sphere_in_water_um2_per_um3": {"400 to 700 nm": 18, "700 to 1350 nm": 3.9}, "mean_interband_ε2_from_800_to_2500_nm": 48}, "ground_state": {"method": "r²SCAN", "program": "dft", "energy_above_hull_meV_per_atom": 18, "magnetic_order": "none"}, "notes_on_the_results": {"notes": ["The free electrons' plasma energy is 4.37 eV (3.6 along a, 2.6 along b and 6.1 along c). The plasmon is given for light polarised along c, where the crystal conducts best. With the transitions between bands, the lowest plasmon lies at 11.79 eV, where that polarisation's ε₁ rises through zero and ε₂, with the free electrons' part, is 1.0.", "Up to 8 eV, the mean ε₂ of the transitions between bands has a local peak of 64 at 0.8 eV. For light polarised along c, the ε₂ of the transitions between bands is already over 1 at 0.3 eV, the lowest energy that is looked at, so no onset is given. A clear window, in which it stays under 1 just above the plasmon, is looked for only where the plasmon lies under 5 eV.", "At 633 nm, depending on the polarisation, it reflects 68% along a, 70% along b and 63% along c, a contrast of 6 points by the unrounded values.", "The absorption of a small sphere of it in water has no strong, clear peak between 0.5 and 5 eV, but rises to 92 μm² per μm³ by 5 eV. The sphere's plasmon needs ε₁ near −3.5 and a small ε₂.", "From 0.3 eV, the lowest energy that is looked at, to 1.05 eV, ε₁ is negative for one polarisation and positive for another, and that is the widest of several such stretches. But to count as hyperbolic it has to be larger in size than ε₂ in both, and no such range is 0.05 eV wide. Within that stretch it comes nearest at 0.44 eV, where ε is −3.5 + 66i along a, 51 + 70i along b and −148 + 71i along c."]}, "run_times": {"this_property": ["r²SCAN single point with independent-particle optics (12 atoms, 250 k-points, 180 bands, k·p interpolation between the k-points): 2.6 min on 4 vCPUs (AMD EPYC)."]}}